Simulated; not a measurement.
{"formula": "CdSe", "space_group": "F-43m", "property": "point defect", "of": {"defect": "Li on Cd's site"}, "method": {"name": "r²SCAN+rVV10 supercell at one k-point, searched from several starting structures in PBEsol, corrected for its size, and set against HSE06's band edges", "program": "VASP 6.6.1, with our DFT code for the band edges and the permittivity, and pydefect 0.10.1 for the correction", "known_error": "Twenty-four acceptors' levels were 0.26 eV from measured ones on average, and mostly too deep; formation energies were 0.5 eV off for Schottky and Frenkel pairs, nearly all in halides, and a like calculation of neutral oxygen vacancies was 0.8 eV off."}, "notes": ["Charges from +1 to −1 were calculated, in a supercell of 54 atoms whose images lie 12.9 Å apart. There, at one mean-value k-point, away from Γ, VASP relaxed eight defect structures with PBEsol, and then, with r²SCAN+rVV10, the best at each charge that the defect held. A relaxation stops, often at its first step in the second functional, once it is predicted to gain under 4 meV more in the first or 8 meV in the second, and that gain is counted. One that runs out of steps may have up to 50 meV left. The size correction (after Kumagai and Oba) uses a static permittivity of 9.9.", "Only the nearest neighbours are listed, so longer bonds may be left out."], "caution": "The crystal's structure or ground state is in some doubt; see the notes after the results.", "values": {"host_band_gap_eV": 1.52, "stable_charges": [0, -1], "transition_levels": [{"charges": "0/-1", "above_valence_band_eV": 0.1, "below_conduction_band_eV": 1.43, "kind": "shallow acceptor"}], "formation_energy_with_fermi_level_at_valence_band_top_eV": {"+1": 1.26, "0": 1.07, "-1": 1.16}, "formation_energy_with_fermi_level_in_mid_gap_eV": 0.4, "growth_for_these_energies": {"favours_the_defect": "most", "chemical_potentials_from_elements_at_0_K_eV": {"Li": -2.13, "Cd": -1.45}, "in_equilibrium_with": ["elemental Se", "solid Li₂Se from the Materials Project"]}}, "measured": ["Measured on CdSe (P63mc): defect level above the valence band 0.109 eV (for Li, acceptor)."], "structure": {"cell": {"a": 6.101}, "sites": [["Cd", "4a", 0, 0, 0], ["Se", "4c", 0.25, 0.25, 0.25]], "relaxed_in": "r²SCAN+rVV10", "starting_structure": "a calculated one from the Materials Project"}, "ground_state": {"method": "r²SCAN+rVV10", "program": "our DFT code", "energy_above_hull_meV_per_atom": 0, "magnetic_order": "none"}, "notes_on_the_results": {"notes": ["Aligned by the mean electrostatic potential, HSE06's valence-band top lies 0.27 eV below r²SCAN+rVV10's, and its conduction-band bottom 0.25 eV above r²SCAN+rVV10's, whose gap is 1.01 eV with the supercell's settings. Unless it is said below, a deep level stays put while those edges move, so its depth changes by that edge's shift.", "The level (0/−1) is shallow: no deeper state of its hole was found by a search that began in PBEsol, and a hydrogen-like model with a calculated band mass of 0.7 free-electron masses binds it by roughly 0.097 eV. No positive state was found to be stable in the gap (though the crossing (+1/−1) lies only 0.05 eV inside the valence band).", "At a charge of −1, it has 4 Se at 2.52 to 2.55 Å, where Cd had 4 Se at 2.64 Å.", "At a charge of +1 it or the atoms near it can rearrange, but the best such structure that was found misses being stable by 0.19 eV where it comes nearest: it has 4 Se at 2.43 to 2.58 Å, where Cd had 4 Se at 2.64 Å, and lies 0.6 Å off the site, and 2 Se atoms have moved 1.0 Å off their sites.", "With the Fermi level less than 0.36 eV below the conduction-band bottom its energy is below zero, so it would form until it had pushed the Fermi level back.", "The remaining notes are on the crystal's structure and ground state.", "At its size, the gap in r²SCAN+rVV10 is typically 20 to 40% too narrow, by our tests, and can be under half the real one."]}, "run_times": {"this_property": ["Our DFT code, r²SCAN single point, 2 runs (2 atoms): 3 s (6×6×6 k-mesh) and 4 s (9×9×9 k-mesh) on 4 vCPUs (Intel Xeon).", "Our DFT code, r²SCAN single point with band energies, 3 runs (2 atoms): from 3 s (6×6×6 k-mesh, bands at 2 k-points) to 4 s (7×7×7 k-mesh, bands at 4 k-points) on 4 vCPUs, summing to 11 s.", "Our DFT code, HSE06 single point with band energies (2 atoms, 7×7×7 k-mesh, bands at 1 k-point): 12 s on 16 vCPUs (AMD EPYC).", "Our DFT code, r²SCAN DFPT Γ-point phonons, permittivity and Born charges with their ground state (2 atoms, 7×7×7 k-mesh, 10×10×10 k-mesh for the density and further k-points of its own for the field's response): 19 s on 4 vCPUs (AMD EPYC).", "pydefect, finite-size charge corrections, 10 runs: 2 to 3 s each on 4 vCPUs, summing to 26 s.", "Its runs, timed or not, include those on the perfect crystal, and any on an element, but not those behind its hull of competing phases."]}}